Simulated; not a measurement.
{"material": "amorphous SiO₂/largely crystalline HfO₂ with an oxide layer of 75% Pa and 25% V", "family": "dipole layers between amorphous silica and largely crystalline hafnia", "design": {"dopant": "V", "codopant": "Pa", "share": 75}, "added_cations_1e14_per_cm2": {"Pa": 5.44, "V": 1.81}, "method": "Learned potentials made this structure. NEP89 quenched the two films, and PET-MAD relaxed them, and then, with every mass set to 25 u, melted the middle of the stack at 5000 K, held it at 3200 K for 4.5 ps, cooled it to 1400 K in 9 ps and then to 100 K, and relaxed it. r²SCAN at 500 eV (PAW, Γ point, dipole correction) then relaxed it for up to 12 steps, towards 0.12 eV/Å. Atoms tagged 0 stayed where the potentials put them, and those tagged 2 moved as one body. The undoped stacks' and crystalline oxides' values were calculated beforehand in the DFT code, with the same PAW files. A threshold shift is the vacuum step of a blank, which is the same stack with a layer of HfO₂, less this stack's.", "check_against_measurements": "This method missed its check: for six elements, differences between mean shifts were 0.32 V off, where 0.25 was allowed and predicting no change gives 0.44. That supports a large change's direction, and not its size. The other quantities are unchecked. No measured shift was compared for Pa. No measured shift was compared for V.", "limits": "There is no silicon channel, gate metal or fixed charge, and the layer was put at the interface by hand. The potentials have no explicit long-range electrostatics. PET-MAD's energies favour large dipoles more than r²SCAN's do, so it probably exaggerates differences between layers. The slab's free faces can set its gap. The melt's height is fixed by an assumed volume for each oxide, which the added thickness mostly repeats.", "note": "This is one small glass. Its step scatters from glass to glass by 0.6 to 1.2 V, depending on the layer, so only the mean of many is a prediction. A state's shares are as the DFT code divides it among the atoms, and another division would give other shares.", "zero_of_the_shifts": "The blank only adds HfO₂ to HfO₂, which should shift nothing, yet its vacuum step lies 0.26 ± 0.05 V from that of the stack with no layer, for an unknown cause. So the zero of these shifts is unsure by about that much, and those from the blank were mostly more negative than the measured ones.", "threshold_shift_of_all_cells_V": {"mean": -0.267, "standard_error": 0.06, "cells": 127, "mean_from_the_stack_with_no_layer": -0.001}, "r2SCAN": {"vacuum_step_hafnia_less_silica_eV": -0.909, "slab_gap_eV": 1.995, "highest_filled_state_shares": {"O": 0.95, "Si": 0.0, "Hf": 0.04, "Pa": 0.0, "V": 0.0}, "lowest_empty_state_shares": {"O": 0.22, "Si": 0.0, "Hf": 0.02, "Pa": 0.06, "V": 0.7}, "threshold_shift_V": -0.262, "largest_force_left_eV_per_angstrom": 0.115, "dopants": {"Pa": {"effective_coordination_number": 4.93, "oxygen_bond_angstrom": 2.14, "share_of_its_oxygens_on_Si": 0.37, "share_of_its_oxygens_on_Hf": 0.52}, "V": {"effective_coordination_number": 4.11, "oxygen_bond_angstrom": 1.735, "share_of_its_oxygens_on_Si": 0.11, "share_of_its_oxygens_on_Hf": 0.56}}, "Si_O_Si_bridges": 39, "oxygens_on_one_Si": 18, "O_O_bonds": 0}, "structure_from_the_learned_potentials": {"cell_angstrom": [10.5, 10.5, 30.0], "elements": "O O O O O Si Si O O O O O O O Si O O Si O O O Si Si Si Si O O Si O O O Si O Si O O O O O O O Si O O O Si O Si O O Si Si O O Si O Si O O Si Si O O O Si O Si O O Si O Si Hf Hf Hf Hf Hf O O O O Hf O O Hf O Hf Hf Hf O O O O Hf O Hf O O O O O O O O O O O O O O O Hf Hf O Hf O Hf O O O Hf O Hf O O O O Hf O Hf O Hf Hf Hf O O O O O O O O O Hf O Pa O Pa O V O O O Pa O O Pa O Pa O O O Pa O O O O O O V O O", "tags": "1110111100111110000111101000101100000110110110000100000100101100011000012121212121222121221112221112222122112112122122121111221111112122122122111111111111111111111111111111", "positions_angstrom": [[7.512, 1.122, 18.97], [2.578, 7.775, 10.692], [2.154, 4.675, 10.196], [6.349, 4.383, 5.876], [6.973, 8.969, 9.401], [2.43, 7.566, 12.346], [1.751, 4.59, 11.802], [8.008, 6.394, 17.026], [3.03, 7.819, 6.228], [0.044, 4.913, 8.606], [10.347, 0.228, 10.21], [4.293, 3.768, 15.337], [8.086, 10.302, 11.422], [7.955, 4.123, 11.991], [5.509, 9.445, 17.471], [4.617, 9.996, 6.396], [5.6, 1.878, 5.882], [1.66, 4.864, 8.662], [2.139, 3.711, 7.63], [1.809, 6.089, 12.481], [5.701, 2.895, 12.728], [6.382, 3.86, 11.623], [2.473, 8.965, 9.55], [7.954, 4.515, 6.14], [8.593, 4.904, 17.177], [3.749, 8.804, 8.577], [10.024, 2.492, 7.562], [2.183, 3.877, 6.009], [6.35, 3.156, 10.14], [4.959, 3.397, 7.955], [10.064, 10.202, 13.024], [9.327, 3.422, 11.523], [3.728, 3.622, 5.579], [8.817, 10.15, 6.276], [9.662, 0.844, 5.544], [1.021, 2.878, 5.414], [1.15, 9.013, 8.574], [4.904, 9.502, 11.073], [6.218, 6.529, 9.388], [2.187, 6.271, 8.067], [9.468, 1.945, 12.141], [3.956, 0.354, 11.02], [5.723, 0.973, 8.354], [9.418, 8.429, 9.987], [2.562, 10.351, 10.347], [6.803, 7.678, 8.427], [1.872, 5.429, 5.601], [10.202, 9.527, 9.058], [5.679, 7.827, 7.258], [0.875, 6.674, 20.746], [5.149, 3.364, 6.327], [10.038, 2.383, 5.934], [9.385, 9.998, 7.777], [8.171, 4.303, 7.755], [5.798, 0.552, 6.772], [4.258, 1.729, 10.2], [9.48, 3.697, 8.503], [8.848, 3.365, 5.394], [0.163, 4.234, 11.875], [4.233, 8.568, 7.063], [8.002, 8.856, 10.681], [9.192, 3.127, 9.942], [7.244, 10.468, 6.393], [8.555, 5.945, 5.623], [9.135, 7.288, 6.343], [2.74, 3.581, 12.564], [5.336, 2.346, 9.162], [8.223, 7.359, 7.702], [0.26, 7.228, 6.52], [1.817, 6.752, 6.556], [8.934, 8.699, 5.541], [9.599, 0.426, 11.652], [0.941, 1.356, 24.17], [7.559, 6.762, 19.0], [3.535, 3.106, 23.085], [10.177, 8.336, 20.407], [8.784, 6.606, 23.062], [4.543, 9.019, 16.256], [2.419, 4.854, 22.79], [2.044, 6.166, 17.264], [7.664, 4.857, 22.777], [2.869, 3.204, 19.094], [4.906, 3.11, 24.559], [7.348, 10.1, 24.595], [6.2, 1.354, 24.181], [6.789, 10.155, 16.747], [3.536, 6.608, 23.082], [4.056, 2.56, 13.736], [8.782, 10.106, 23.061], [2.093, 3.103, 24.606], [8.874, 6.641, 20.816], [7.488, 3.799, 16.766], [0.218, 2.088, 15.195], [6.201, 4.856, 24.179], [10.15, 3.105, 24.537], [0.945, 4.853, 24.172], [9.001, 5.036, 18.795], [1.065, 9.82, 20.599], [1.336, 4.513, 19.546], [4.946, 1.362, 22.6], [4.946, 8.356, 22.598], [7.349, 6.606, 24.593], [2.091, 6.606, 24.599], [6.099, 8.291, 18.492], [7.665, 8.355, 22.774], [10.193, 1.359, 22.58], [3.703, 10.061, 20.912], [9.502, 3.013, 20.836], [10.193, 8.36, 22.582], [10.206, 0.622, 18.487], [3.795, 5.038, 18.93], [6.202, 8.353, 24.177], [8.521, 10.264, 17.958], [7.349, 3.107, 24.595], [0.945, 8.357, 24.17], [3.718, 6.562, 20.983], [3.534, 10.109, 23.082], [4.905, 10.109, 24.554], [3.817, 0.744, 12.573], [2.09, 10.106, 24.603], [10.333, 1.174, 20.428], [6.423, 3.249, 20.778], [10.131, 4.919, 20.46], [9.108, 10.143, 20.953], [10.152, 6.607, 24.536], [4.905, 6.607, 24.558], [5.072, 0.996, 14.799], [5.046, 8.355, 20.47], [4.001, 7.44, 12.909], [3.228, 5.685, 15.696], [3.778, 3.234, 20.92], [5.189, 4.914, 20.484], [8.782, 3.106, 23.062], [2.338, 6.445, 19.385], [2.417, 1.358, 22.787], [10.193, 4.854, 22.584], [4.727, 2.69, 18.349], [2.42, 8.359, 22.789], [4.943, 4.86, 22.599], [1.858, 2.99, 17.238], [10.149, 10.112, 24.536], [7.664, 1.355, 22.784], [6.245, 6.742, 20.641], [5.586, 4.126, 17.167], [10.0, 4.518, 16.47], [5.895, 1.371, 20.292], [3.5, 8.163, 19.053], [0.491, 10.411, 14.967], [1.937, 8.859, 13.137], [0.806, 3.466, 15.998], [1.007, 8.028, 18.589], [1.825, 9.653, 16.814], [6.347, 5.09, 18.796], [3.948, 9.592, 14.309], [4.908, 5.899, 16.569], [1.825, 1.582, 19.752], [7.184, 0.402, 14.487], [7.862, 2.065, 14.682], [2.517, 10.087, 19.102], [8.804, 8.482, 18.855], [1.711, 4.425, 14.961], [0.111, 8.039, 15.801], [5.391, 7.344, 11.193], [4.664, 10.479, 18.429], [9.135, 10.305, 15.907], [7.426, 7.769, 11.708], [2.412, 0.649, 14.661], [6.292, 9.927, 20.743], [5.594, 5.289, 11.672], [1.44, 7.907, 16.714], [2.652, 7.573, 15.328], [6.112, 9.261, 13.9]]}, "structure_after_r2SCAN": {"cell_angstrom": [10.5, 10.5, 30.0], "elements": "O O O O O Si Si O O O O O O O Si O O Si O O O Si Si Si Si O O Si O O O Si O Si O O O O O O O Si O O O Si O Si O O Si Si O O Si O Si O O Si Si O O O Si O Si O O Si O Si Hf Hf Hf Hf Hf O O O O Hf O O Hf O Hf Hf Hf O O O O Hf O Hf O O O O O O O O O O O O O O O Hf Hf O Hf O Hf O O O Hf O Hf O O O O Hf O Hf O Hf Hf Hf O O O O O O O O O Hf O Pa O Pa O V O O O Pa O O Pa O Pa O O O Pa O O O O O O V O O", "tags": "1110111100111110000111101000101100000110110110000100000100101100011000012121212121222121221112221112222122112112122122121111221111112122122122111111111111111111111111111111", "positions_angstrom": [[7.398, 0.833, 18.758], [2.362, 7.724, 10.644], [2.146, 4.63, 10.184], [6.349, 4.383, 5.876], [7.028, 9.04, 9.287], [2.257, 7.526, 12.276], [1.679, 4.526, 11.762], [7.845, 6.156, 16.816], [3.03, 7.819, 6.228], [0.044, 4.913, 8.606], [10.377, 0.257, 10.158], [4.104, 3.416, 15.299], [8.028, 10.503, 11.217], [7.888, 3.949, 12.083], [5.463, 9.132, 17.304], [4.617, 9.996, 6.396], [5.6, 1.878, 5.882], [1.66, 4.864, 8.662], [2.139, 3.711, 7.63], [1.814, 5.993, 12.488], [5.473, 2.861, 12.716], [6.299, 3.805, 11.711], [2.455, 8.912, 9.528], [7.954, 4.515, 6.14], [8.445, 4.673, 16.935], [3.749, 8.804, 8.577], [10.024, 2.492, 7.562], [2.183, 3.877, 6.009], [6.249, 3.201, 10.182], [4.959, 3.397, 7.955], [9.844, 10.108, 12.903], [9.29, 3.412, 11.514], [3.728, 3.622, 5.579], [8.817, 10.15, 6.276], [9.662, 0.844, 5.544], [1.021, 2.878, 5.414], [1.15, 9.013, 8.574], [4.967, 9.416, 10.911], [6.194, 6.66, 9.522], [2.187, 6.271, 8.067], [9.684, 1.969, 12.095], [3.991, 0.244, 10.944], [5.723, 0.973, 8.354], [9.429, 8.46, 10.004], [2.563, 10.284, 10.344], [6.803, 7.678, 8.427], [1.872, 5.429, 5.601], [10.202, 9.527, 9.058], [5.679, 7.827, 7.258], [0.774, 6.445, 20.43], [5.149, 3.364, 6.327], [10.038, 2.383, 5.934], [9.385, 9.998, 7.777], [8.171, 4.303, 7.755], [5.798, 0.552, 6.772], [4.252, 1.659, 10.191], [9.48, 3.697, 8.503], [8.848, 3.365, 5.394], [0.066, 4.331, 11.81], [4.233, 8.568, 7.063], [8.003, 8.998, 10.578], [9.109, 3.14, 9.933], [7.244, 10.468, 6.393], [8.555, 5.945, 5.623], [9.135, 7.288, 6.343], [2.603, 3.418, 12.479], [5.313, 2.341, 9.169], [8.223, 7.359, 7.702], [0.26, 7.228, 6.52], [1.817, 6.752, 6.556], [8.934, 8.699, 5.541], [9.574, 0.482, 11.557], [0.831, 1.088, 23.932], [7.478, 6.489, 18.816], [3.426, 2.838, 22.847], [10.074, 8.096, 20.19], [8.674, 6.338, 22.824], [4.523, 8.606, 16.123], [2.31, 4.587, 22.552], [1.929, 5.924, 17.025], [7.554, 4.589, 22.539], [2.757, 2.945, 18.873], [4.797, 2.842, 24.321], [7.239, 9.832, 24.357], [6.091, 1.087, 23.943], [6.739, 9.802, 16.542], [3.427, 6.34, 22.844], [3.826, 2.297, 13.652], [8.672, 9.838, 22.823], [1.983, 2.836, 24.368], [8.783, 6.374, 20.591], [7.361, 3.541, 16.53], [-0.001, 1.879, 15.038], [6.091, 4.588, 23.941], [10.041, 2.838, 24.299], [0.836, 4.586, 23.934], [8.914, 4.777, 18.543], [0.996, 9.55, 20.379], [1.277, 4.266, 19.353], [4.836, 1.094, 22.362], [4.836, 8.088, 22.36], [7.24, 6.338, 24.355], [1.982, 6.338, 24.361], [6.048, 8.016, 18.344], [7.556, 8.088, 22.536], [10.083, 1.092, 22.342], [3.608, 9.794, 20.653], [9.456, 2.748, 20.577], [10.084, 8.092, 22.344], [10.168, 0.317, 18.273], [3.718, 4.763, 18.646], [6.093, 8.086, 23.939], [8.458, 10.003, 17.765], [7.239, 2.839, 24.357], [0.835, 8.089, 23.932], [3.612, 6.275, 20.736], [3.424, 9.841, 22.844], [4.795, 9.841, 24.316], [3.844, 0.515, 12.514], [1.981, 9.839, 24.365], [10.28, 0.913, 20.21], [6.33, 2.972, 20.574], [10.043, 4.659, 20.212], [9.025, 9.888, 20.71], [10.042, 6.339, 24.298], [4.795, 6.34, 24.32], [5.014, 0.606, 14.728], [4.98, 8.098, 20.271], [3.832, 7.525, 12.778], [3.127, 5.392, 15.498], [3.666, 2.976, 20.686], [5.095, 4.636, 20.26], [8.672, 2.839, 22.824], [2.275, 6.194, 19.131], [2.308, 1.09, 22.549], [10.084, 4.586, 22.346], [4.634, 2.394, 18.188], [2.31, 8.092, 22.551], [4.834, 4.593, 22.361], [1.662, 2.794, 17.052], [10.039, 9.844, 24.298], [7.555, 1.088, 22.546], [6.15, 6.462, 20.448], [5.466, 3.859, 16.986], [9.843, 4.359, 16.176], [5.758, 1.113, 20.074], [3.448, 7.903, 18.834], [0.425, 10.296, 14.748], [1.699, 8.774, 13.135], [0.638, 3.27, 15.794], [1.002, 7.904, 18.284], [1.904, 9.42, 16.364], [6.264, 4.818, 18.594], [3.782, 9.391, 14.345], [4.83, 5.624, 16.297], [1.765, 1.284, 19.496], [7.12, -0.082, 14.282], [7.711, 1.617, 14.193], [2.415, 9.782, 18.862], [8.744, 8.202, 18.625], [1.585, 4.155, 14.742], [0.029, 7.787, 15.598], [5.542, 7.387, 11.443], [4.59, 10.186, 18.201], [9.096, 10.07, 15.723], [7.544, 7.974, 11.721], [2.31, 0.683, 14.444], [6.201, 9.683, 20.557], [5.672, 5.323, 11.849], [1.391, 7.668, 16.438], [2.589, 7.278, 15.08], [5.842, 8.875, 13.643]]}, "run_times": ["melt and quench of 2 cells with the learned potential PET-MAD, 64 runs (172 atoms): 1,989 to 6,439 s each on 4 vCPUs (AMD EPYC, Intel Xeon).", "r²SCAN relaxation, 128 runs (172 atoms): 423 to 2,079 s each on 16 vCPUs (AMD EPYC, Intel Xeon).", "HSE06 single point, 4 runs (172 atoms): 623 to 1,666 s each on 16 vCPUs (AMD EPYC, Intel Xeon)."]}